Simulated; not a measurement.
{"formula": "YPd2Au8", "space_group": "C2/m", "property": "electric field gradients and quadrupole couplings", "method": {"name": "r²SCAN", "program": "our DFT code", "known_error": "These runs use's own PAW data, which differ from the ground state's."}, "notes": ["The gradients are for atoms at rest. Vzz is the tensor's principal value of largest size. A coupling is the size of eQVzz/h, for the isotope's tabulated quadrupole moment Q (Stone, IAEA, INDC(NDS)-0833, 2021). A site's number counts its element's sites in the structure's order.", "Spin–orbit coupling is left out, which can move the gradients at and beside Au. In our tests it moved some heavy elements' by next to nothing, and Bi's in Bi₂Se₃ by over half."], "caution": "Some of these results are doubtful; see the notes after them.", "structure": {"cell": {"a": 15.092, "b": 4.106, "c": 6.518, "beta": 104.46}, "sites": [["Y", "2a", 0, 0, 0], ["Pd", "4i", 0.2744, 0, 0.3667], ["Au", "4i", 0.0973, 0, 0.4559], ["Au", "4i", 0.1845, 0, 0.9137], ["Au", "4i", 0.3586, 0, 0.8076], ["Au", "4i", 0.45, 0, 0.2805]], "relaxed_in": "r²SCAN", "starting_structure": "a calculated one from the Alexandria database"}, "values": {"sites": {"Y": {"Vzz_1e21_V_per_m2": 1.23, "asymmetry": 0.56}, "Pd": {"Vzz_1e21_V_per_m2": 0.62, "asymmetry": 0.61, "isotope": "105Pd", "quadrupole_coupling_size_MHz": 9.96, "highest_NQR_line_MHz": 2.81}, "Au1": {"Vzz_1e21_V_per_m2": 8.54, "asymmetry": 0.31, "Vzz_axis": "along its bonds to Au and Y", "isotope": "197Au", "quadrupole_coupling_size_MHz": 113, "highest_NQR_line_MHz": 57.3}, "Au2": {"Vzz_1e21_V_per_m2": 9.38, "asymmetry": 0.23, "Vzz_axis": "along its bonds to Au and Y", "isotope": "197Au", "quadrupole_coupling_size_MHz": 124, "highest_NQR_line_MHz": 62.6}, "Au3": {"Vzz_1e21_V_per_m2": 5.68, "asymmetry": 0.94, "Vzz_axis": "at 53° to its shortest bond (to Pd)", "isotope": "197Au", "quadrupole_coupling_size_MHz": 75.2, "highest_NQR_line_MHz": 42.8}, "Au4": {"Vzz_1e21_V_per_m2": -7.71, "asymmetry": 0.22, "Vzz_axis": "at 43° to its shortest bond (to Pd)", "isotope": "197Au", "quadrupole_coupling_size_MHz": 102, "highest_NQR_line_MHz": 51.4}}}, "ground_state": {"method": "r²SCAN", "program": "our DFT code", "energy_above_hull_meV_per_atom": 29, "magnetic_order": "none"}, "notes_on_the_results": {"notes": ["By Löwdin's projections in our DFT code, Au1's d orbitals hold 9.74 electrons, and dxy + dx²−y² − (dxz + dyz)/2 − dz² is +0.03, with z along the axis of Vzz; Au2's d orbitals hold 9.73 electrons, and dxy + dx²−y² − (dxz + dyz)/2 − dz² is +0.04, with z along the axis of Vzz; Au4's d orbitals hold 9.70 electrons, and dxy + dx²−y² − (dxz + dyz)/2 − dz² is −0.03, with z along the axis of Vzz. These counts move charge from anions to cations, so they compare only between sites with like neighbours, and to about 0.03 electron. A positive imbalance makes Vzz more positive, but uneven p orbitals, which aren't counted, often outweigh it.", "The gradient at Pd is what is left of large parts that cancel. In our repeats of gradients over 0.3 × 10²¹ V/m² that passed our other checks, our DFT code's and VASP's sizes differed by over a quarter at 3 of 36 sites of Pd.", "The gradient at Au1, Au2, Au3 and Au4 is less sure than the known error says. Those of linear gold(I) were 11 to 38% too small, and those of square-planar gold(III) up to 1.9 mm/s off, most of all where the measured one is near zero.", "At Y and Pd, a coarser mesh of k-points may change the gradient by up to a quarter, or by 0.04 × 10²¹ V/m² where it is small.", "Where the asymmetry is near 1, Vzz's sign and axis say little."]}, "run_times": {"this_property": ["Our DFT code, r²SCAN single point with electric field gradients (11 atoms, 1,080 k-points): 60 s on 16 vCPUs (Intel Xeon).", "Our DFT code, r²SCAN single point with electric field gradients on a coarser k-mesh as a check (11 atoms, 450 k-points): 1.9 min on 4 vCPUs (Intel Xeon).", "Our DFT code, r²SCAN single point (11 atoms, 450 k-points): 17 s on 16 vCPUs (AMD EPYC).", "Together these used 28 vCPU-minutes."]}}